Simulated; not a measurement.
{"formula": "Sc3RhS6", "space_group": "R-3", "property": "dielectric response", "method": {"name": "r²SCAN perturbation theory, at 0 K", "program": "dft"}, "notes": ["In our tests on crystals that have gaps under 1.5 eV and no Pb or Bi, the electronic permittivity was up to 40% off.", "The indices and the reflectance, at normal incidence, hold well below the gap and above the vibrations, and the polarisability is by Clausius and Mossotti's relation. A single permittivity is a mean over directions, and the single index and the reflectance follow from the mean electronic permittivity. The principal indices are listed lowest first, and the birefringence is their spread.", "Tensors have x along a and y in the plane of a and b, and a Born tensor is that of the atom at its site's listed position, with a row for each direction of the field. An element's sites are numbered in the structure's order.", "The listed frequencies are harmonic, at Γ and transverse, with each degenerate set given once. Stability away from Γ wasn't calculated."], "caution": "Some of these results are doubtful; see the notes after them.", "values": {"static_permittivity": 20.1, "electronic_permittivity": 11.2, "ionic_permittivity": 8.92, "refractive_index": 3.34, "principal_refractive_indices": [3.254, 3.254, 3.514], "birefringence": 0.26, "reflectance_below_the_gap": 0.291, "electronic_polarisability_Å3_per_formula_unit": 36.5, "static_permittivity_tensor": [[21.6, 0, 0], [0, 21.6, 0], [0, 0, 17.1]], "electronic_permittivity_tensor": [[10.6, 0, 0], [0, 10.6, 0], [0, 0, 12.4]], "born_charges_e": [{"site": "Sc1", "mean": 4.58, "tensor": [[5.03, -1.58, 0], [1.58, 5.03, 0], [0, 0, 3.69]]}, {"site": "Sc2", "mean": 3.98, "tensor": [[4.18, 0.88, 0], [-0.88, 4.18, 0], [0, 0, 3.58]]}, {"site": "Rh", "mean": 1.0, "tensor": [[1.19, -0.23, 0], [0.23, 1.19, 0], [0, 0, 0.62]]}, {"site": "S", "mean": -2.26, "tensor": [[-2.29, 0.41, 0.27], [0.39, -2.58, -0.74], [0.31, -1.01, -1.91]]}], "infrared_active_frequencies_cm-1": [127, 169, 194, 202, 243, 265, 278, 309, 316, 322], "permittivity_that_each_adds": [0.08, 0.42, 3.06, 0.03, 0.91, 0.05, 1.57, 0.79, 1.36, 0.63], "other_optical_frequencies_cm-1": [138, 187, 230, 257, 276, 278, 346, 366], "highest_polar_longitudinal_frequency_cm-1": 375}, "structure": {"cell": {"a": 6.384, "c": 16.825}, "sites": [["Sc", "3a", 0, 0, 0], ["Sc", "6c", 0, 0, 0.3183], ["Rh", "3b", 0, 0, 0.5], ["S", "18f", 0.0146, 0.3164, 0.582]], "relaxed_in": "r²SCAN", "starting_structure": "a calculated one from the Alexandria database"}, "ground_state": {"method": "r²SCAN", "program": "dft", "energy_above_hull_meV_per_atom": 94, "magnetic_order": "none"}, "notes_on_the_results": {"notes": ["The k-mesh may be coarse for the vibrations. It wasn't refined further, since a small error in their forces would change the static permittivity by under 4%.", "The least direct gap is only 1.10 eV in r²SCAN, whose gaps are usually too narrow, so the electronic permittivity and the figures that grow with it may be too large. In our tests r²SCAN's ε∞ was 7% above measurement in GaAs, but 29% in Cu₂O, whose band edge has d states.", "Of the 8.92 that the ions add to the mean permittivity, 3.06 comes from the vibration at 194 cm⁻¹ (kinetic energy 45% Sc, 44% S and 11% Rh), 1.57 from that at 278 cm⁻¹ (49% S, 36% Sc and 15% Rh) and 1.36 from that at 316 cm⁻¹ (83% S). The lowest vibration that adds 0.1 or more is at 169 cm⁻¹ (43% Sc, 40% Rh and 17% S), and adds 0.42. The polar vibrations' mean frequency, weighted by what each adds and taken over inverse squares, is 234 cm⁻¹.", "The lowest optical vibration's kinetic energy is 73% Sc and 25% S, and the highest one's 99% S.", "The structure's symmetry forbids piezoelectricity.", "The remaining notes are on the crystal's structure and ground state.", "At its size, the gap in r²SCAN is typically 20 to 40% too narrow, by our tests, and can be under half the real one."], "on_the_method": {"known_error": "In our tests against measurements, in r²SCAN, electronic permittivities over 5, in transition metals' compounds, were typically 16% too high (12 crystals), and static ones from 20 to 40 were 16% off (20, mostly measured at room temperature)."}}, "run_times": {"this_property": ["r²SCAN DFPT Γ-point phonons, permittivity and Born charges with their ground state (10 atoms, 5×5×5 k-mesh, further k-points of its own for the field's response): 58 s on 16 vCPUs (Intel Xeon)."]}}